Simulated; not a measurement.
{"defect": "a vacancy of N", "place": "1.2 Å inside the electrode from interface 1", "stack": "orthorhombic Hf₀.₅Zr₀.₅O₂ between TiN(111) electrodes", "series": ["The electrode's outermost N site at interface 1, in a stack of orthorhombic Hf₀.₅Zr₀.₅O₂ between TiN(111) electrodes, by what takes it", "A vacancy of N, in a stack of orthorhombic Hf₀.₅Zr₀.₅O₂ between TiN(111) electrodes, by its depth"], "model": "The clean cell has 356 atoms and an area of 160 Å², with sides of 15.2 and 10.5 Å. It repeats the electrode and the oxide with no vacuum, so it's a shorted capacitor with two interfaces, whose outer planes of metal are 17.9 Å apart. The electrode is 7 atomic planes of rock-salt TiN(111), ending in Ti. It's strained by +1.6% and +1.3% in the plane, to fit the oxide, which has r²SCAN's lattice. The oxide has its exact formula, with no further oxygen for the electrode. Its interior is polarised across the layers, from interface 2 towards interface 1, and its planes of Hf and Zr alternate. From interface 1 to 2, its planes of 12 cations have 12, 24, 24, 24, 24, 24 and 12 O atoms before, between and after them. The learned potential PET-MAD annealed its faces from 2200 K, with springs that kept the electrode whole and the layers from mixing. r²SCAN took the lowest of 3 such stacks, tried 28 local disturbances on it (none of the last round lowered it by over 0.06 eV), and relaxed its atoms and period. It is one model, and a real interface has many structures.", "method": "Plane-wave PAW DFT, with waves that fade out about a cutoff of 510 eV and end at 561, a shifted 2×2×1 k-mesh and 0.2 eV of Gaussian smearing, extrapolated to none. The meta-GGA r²SCAN relaxed all the atoms. The screened hybrid HSE06, the meta-GGA LAK and the GGA PBEsol are single points on its structures. Each functional's last run had a search for lower electronic states, and a free spin unless a note says otherwise. A hybrid gives the oxide the widest gap of these, and is the least suited to the metal. The learned potential PET-MAD relaxed 16 starts at this site. r²SCAN relaxed 1 of the resulting forms. Before r²SCAN's lowest form was chosen, another learned potential relaxed 64 distortions of the best so far, which gave no new form to try. The lattice is the clean stack's. Every formation energy includes r²SCAN's step to a 4×4×1 mesh, which is +0.02 eV. The oxide's band edges are its bulk's in the same functional, lined up by the potential at its inner atoms. The cell is neutral, so any charge on the defect comes from the electrodes, whose Fermi level sets it. Every value is for this cell's 6.3 × 10¹³ defects per cm², with no correction to a lone defect. Inside the oxide that density favours smaller charges, lowers a positive defect's levels and raises a negative one's. No value has vibrations or temperature.", "known_errors": "Against 10 measured barriers for electrons, in stacks with stoichiometric interfaces, HSE06 was 1.34 eV off on average (42% of their size), mostly too low. That failed our check, as it did no better between like cases than predicting no change. Against 8 measured barriers for electrons, in stacks with oxidised interfaces, HSE06 was 0.80 eV off on average (25% of their size), mostly too low. That failed our check, as it did no better between like cases than predicting no change. A defect's shift of the barrier had the measured sign in 9 of 9 cases in HSE06, as a median over sites, though 7 of those medians were under 0.1 eV. No formation energy or size of a shift was checked. Where this model's barriers differ from a real gate's, a defect inside the oxide can take another charge there, and its energy differs by about its charge times that. In r²SCAN, doubling the cell's area (at one k-point) lowered the formation energies of charged defects inside the oxide by 0.07 to 0.21 eV in HfO₂ (four cases, averaging 3.5% of their mean size) and by 0.4 to 0.5 eV in SiO₂ (three, 23%). It moved two in amorphous Al₂O₃ by −0.1 and +0.7 eV, the second of which had rebuilt the small cell's glass, and two at an interface by up to 0.06 eV. A harder search, from other random starts, agreed within 0.02 eV in 22 of 23 sampled cases, and lowered one O vacancy in a glass by 1.4 eV (23%). Both used only PET-MAD. Further starts from another learned potential lowered 5 of 50 cases by over 0.1 eV, by a median of 0.4 eV (19%) and up to 4.8, and the method says whether this case had those. No search annealed, so a lower form can still be missed, above all in a glass.", "notes": ["In HSE06, LAK, r²SCAN and PBEsol the oxide's inner atoms hold a little charge at the Fermi level, in the tails of the electrode's states or in states of their own.", "With a free spin HSE06 makes a false magnet of this electrode (0.10 μB on its average atom), so its values here have no spin.", "In LAK the spins of far atoms differ from the clean stack's, which adds noise to that energy."], "conventions": "A formation energy exchanges atoms with N₂ molecules. Edges and peaks count from the Fermi level, and the near atoms' places from the defect, with z rising through the oxide from interface 1 to 2. The barrier runs from the Fermi level to the oxide's conduction edge. The bands' shift fades towards a far electrode because the two are shorted. The barrier's shift follows that of the bands back to the nearer interface, and a positive one raises the electrode's effective work function.", "the_site_in_the_clean_stack_in_r²SCAN": [{"atom": "N116", "bonds_angstrom": ["Ti 2.07", "Ti 2.07", "Ti 2.08", "Ti 2.11", "Ti 2.13", "Ti 2.15"], "bader_charge": -1.88}], "formation_energy_eV": {"HSE06": 3.07, "LAK": 3.08, "r²SCAN": 3.36, "PBEsol": 3.31}, "electron_barrier_of_the_clean_interface_eV": {"HSE06": 0.73, "LAK": 0.5, "r²SCAN": 0.49, "PBEsol": 0.39}, "shift_of_that_barrier_eV": {"HSE06": 0.01, "LAK": 0.0, "r²SCAN": 0.0, "PBEsol": 0.0}, "agreement_of_the_functionals": {"formation_energy": "the same sign in all, with a spread of 0.29 eV, or 9% of its mean size", "shift_of_the_barrier": "within 0.02 eV of zero in all, with a spread of 0.01 eV"}, "relaxed_structure": {"r²SCAN": {"bonds_angstrom": {"Ti133": {"N112": 2.1, "O146": 2.11, "O142": 2.14, "N113": 2.17, "O147": 2.23}, "Ti137": {"N117": 2.03, "N120": 2.11, "O146": 2.31, "Ti136": 3.28, "Zr162": 3.33}, "Ti98": {"N80": 2.06, "N119": 2.1, "N120": 2.12, "N76": 2.13, "N77": 2.14}, "Ti94": {"N72": 2.07, "N112": 2.09, "N76": 2.1, "N73": 2.14, "N115": 2.16}, "Ti136": {"N119": 2.06, "N115": 2.1, "O148": 2.13, "O147": 2.18, "Ti137": 3.28}, "Ti95": {"N74": 2.08, "N113": 2.09, "N73": 2.13, "N77": 2.14, "N117": 2.16}}, "distances_across_the_vacancy_angstrom": {"Ti137–Ti95": {"now": 2.97, "clean": 2.87}, "Ti133–Ti94": {"now": 2.94, "clean": 2.89}, "Ti133–Ti95": {"now": 2.96, "clean": 2.91}, "Ti98–Ti136": {"now": 3.1, "clean": 2.92}, "Ti137–Ti98": {"now": 3.09, "clean": 2.93}, "Ti133–Ti137": {"now": 2.93, "clean": 2.95}}, "largest_move_of_a_host_atom_angstrom": {"within 5 Å": 0.13, "beyond": 0.05}, "near_atoms_angstrom": {"Ti133": [-1.44, 0.81, 1.13], "Ti98": [1.55, -0.88, -1.22], "Ti137": [1.47, 1.05, 1.2], "Ti94": [-1.55, -0.88, -1.27], "Ti95": [-0.02, 1.84, -1.24], "Ti136": [-0.02, -1.87, 1.26], "N120": [2.95, 0.07, 0.07], "N76": [0.0, -1.71, -2.41], "N119": [1.5, -2.56, 0.04], "N77": [1.51, 0.9, -2.42], "N112": [-2.99, 0.04, -0.06], "N73": [-1.5, 0.9, -2.46], "N115": [-1.5, -2.64, -0.01], "N113": [-1.51, 2.64, -0.02], "O147": [-1.52, -0.93, 2.52], "N117": [1.52, 2.69, 0.02], "O146": [-0.24, 1.78, 2.57], "O142": [-3.01, 1.8, 2.21], "N80": [3.02, -1.72, -2.38], "N72": [-3.04, -1.73, -2.44], "N74": [0.01, 3.54, -2.43], "O148": [-0.27, -3.55, 2.54], "Zr162": [2.87, 2.43, 3.89]}}}, "electrons": {"HSE06": {"oxide_edges_nearest_the_defect_in_the_clean_stack_eV": {"valence": -4.83, "conduction": 0.73}, "bader_charges": {"Ti133": 1.4, "Ti137": 0.92, "Ti98": 1.68, "Ti94": 1.58, "Ti136": 1.23, "Ti95": 1.57}, "their_changes_from_the_clean_stack": {"Ti133": -0.42, "Ti137": -0.31, "Ti98": -0.2, "Ti94": -0.29, "Ti136": -0.22, "Ti95": -0.28}, "shift_of_the_oxide's_bands_eV_by_distance_from_that_interface": {"4 Å": 0.02, "7 Å": 0.01, "9 Å": 0.01, "12 Å": 0.01, "14 Å": 0.01}}, "LAK": {"oxide_edges_nearest_the_defect_in_the_clean_stack_eV": {"valence": -4.08, "conduction": 0.5}, "bader_charges": {"Ti133": 1.39, "Ti137": 0.98, "Ti98": 1.71, "Ti94": 1.6, "Ti136": 1.26, "Ti95": 1.58}, "their_changes_from_the_clean_stack": {"Ti133": -0.45, "Ti137": -0.3, "Ti98": -0.19, "Ti94": -0.29, "Ti136": -0.21, "Ti95": -0.29}, "spin_on_the_near_atoms_muB": 0.26, "shift_of_the_oxide's_bands_eV_by_distance_from_that_interface": {"4 Å": 0.01, "7 Å": 0.0, "9 Å": 0.0, "12 Å": 0.01, "14 Å": 0.01}}, "r²SCAN": {"oxide_edges_nearest_the_defect_in_the_clean_stack_eV": {"valence": -3.97, "conduction": 0.49}, "bader_charges": {"Ti133": 1.36, "Ti137": 0.91, "Ti98": 1.64, "Ti94": 1.55, "Ti136": 1.21, "Ti95": 1.54}, "their_changes_from_the_clean_stack": {"Ti133": -0.43, "Ti137": -0.3, "Ti98": -0.19, "Ti94": -0.28, "Ti136": -0.22, "Ti95": -0.27}, "spin_on_the_near_atoms_muB": 0.01, "shift_of_the_oxide's_bands_eV_by_distance_from_that_interface": {"4 Å": 0.01, "7 Å": 0.01, "9 Å": 0.0, "12 Å": 0.01, "14 Å": 0.01}}, "PBEsol": {"oxide_edges_nearest_the_defect_in_the_clean_stack_eV": {"valence": -3.49, "conduction": 0.39}, "bader_charges": {"Ti133": 1.3, "Ti137": 0.84, "Ti98": 1.54, "Ti94": 1.48, "Ti136": 1.15, "Ti95": 1.46}, "their_changes_from_the_clean_stack": {"Ti133": -0.39, "Ti137": -0.29, "Ti98": -0.19, "Ti94": -0.25, "Ti136": -0.21, "Ti95": -0.24}, "spin_on_the_near_atoms_muB": 0.0, "shift_of_the_oxide's_bands_eV_by_distance_from_that_interface": {"4 Å": 0.01, "7 Å": 0.01, "9 Å": 0.0, "12 Å": 0.01, "14 Å": 0.01}}}, "run_times": ["search of the defect's forms with the learned potential PET-MAD (355 atoms): 188 s on 16 vCPUs (Intel Xeon).", "relaxation with r²SCAN (356 atoms): 15 s on one H200.", "single point with r²SCAN, 2 runs (355 to 356 atoms): 2,889 to 3,447 s each on 32 vCPUs (AMD EPYC, Intel Xeon).", "relaxation with r²SCAN (355 atoms): 1,622 s on 32 vCPUs (Intel Xeon).", "relaxations with a learned potential, and not DFT (355 atoms): 10 s on one shared H100.", "single point with r²SCAN, 2 runs (355 to 356 atoms): 144 to 243 s each on one H200.", "single point with HSE06, 3 runs (355 to 356 atoms): 126 to 2,699 s each on one H200.", "single point with LAK, 2 runs (355 to 356 atoms): 4,454 to 6,548 s each on 32 vCPUs (AMD EPYC).", "single point with PBEsol, 2 runs (355 to 356 atoms): 561 to 1,180 s each on 32 vCPUs (AMD EPYC, Intel Xeon)."]}